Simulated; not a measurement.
{"formula": "C20H18FeO", "space_group": "P2_1", "property": "relaxed structure and formation energy", "method": {"name": "r²SCAN+rVV10", "program": "dft", "known_error": "On molecular and organic crystals with hydrogen in our tests, none with a Hubbard U, it put 14 formation energies 0.1 eV per atom below their measured enthalpies, and made volumes 5% too small, on average. Its competing phases and elements may have used any of our builds. Put on one zero, their energies agreed within 0.13 meV per atom in nine of ten, but about one magnetic run in fifty ended in another state."}, "notes": ["The hull is built from a list of measured and predicted phases of these elements, in the same method. Most of those were relaxed by a learned potential and then loosely by DFT, which in a few left the potential's cell as it was.", "In our tests the cohesive energies of 22 transition metals missed by 0.4 eV per atom on average, and a compound carries its elements' errors in proportion.", "The formation energy leaves out zero-point energy, which matters with so much hydrogen.", "The cohesive energy is relative to free atoms, and not to free molecules.", "An organic compound can lie far above the hull and still keep, since its bonds change only over high barriers.", "The groups are judged by their atoms' distances, and leave out bonds to metals.", "A label such as H1 counts that element's sites, in the structure's order.", "Our list of phases has no other structure of this formula, so none was compared.", "In a crystal of molecules, the gap in r²SCAN+rVV10 was typically 35 to 45% narrower than by G₀W₀ in our tests."], "values": {"formation_energy_eV_per_atom": 0.034, "energy_above_hull_meV_per_atom": 252, "cohesive_energy_eV_per_atom": 5.07, "band_gap_eV": 2.65, "gap_is_direct": true, "least_direct_gap_eV": 2.65, "density_g_per_cm3": 1.53, "volume_Å3_per_atom": 8.99, "magnetic_order": "none", "covalent_groups_of_non_metals_per_formula_unit": {"C15H13O": 1, "C5H5": 1}, "dimensions_of_bonding": 0, "is_polar": true, "nearest_neighbours_Å": {"H–C": 1.07, "C–C": 1.2, "C–O": 1.43, "Fe–C": 2.02}, "neighbours": {"Fe": "10 C (5 at 2.02 and 5 at 2.03 Å)", "H1, H2, H3, H4, H5, H6, H7, H8, H9, H10, H11, H12, H13, H14, H15, H16, H17 and H18": "1 C at 1.07 to 1.10 Å", "C1, C3, C5, C7, C10, C12, C14, C17 and C19": "1 H at 1.08 Å, 2 C at 1.43 Å (C–C–C 108°) and 1 Fe at 2.02 to 2.03 Å", "C2, C4, C6, C8 and C11": "1 H at 1.08 to 1.09 Å and 2 C at 1.39 to 1.40 Å (C–C–C 120°)", "C9": "3 C (1 at 1.39, 1 at 1.40 and 1 at 1.51 Å)", "C13": "1 H at 1.10 Å, 1 O at 1.43 Å and 2 C at 1.46 and 1.51 Å", "C15": "1 H at 1.07 Å and 1 C at 1.20 Å", "C16": "3 C (2 at 1.43 and 1 at 1.48 Å) and 1 Fe at 2.02 Å", "C18": "2 C at 1.20 and 1.46 Å (177° apart)", "C20": "2 H at 1.10 Å (107° apart), 1 O at 1.44 Å and 1 C at 1.48 Å (O–C–C 109°)", "O": "2 C at 1.43 and 1.44 Å (113° apart)"}, "lowest_mixture_of_other_formulas": [{"formula": "CH4", "space_group": "I-43m", "share_of_atoms": 0.562, "formation_energy_eV_per_atom": -0.258, "structure_is_from": "the Materials Project"}, {"formula": "C", "share_of_atoms": 0.388}, {"formula": "Fe3O4", "space_group": "Fd-3m", "share_of_atoms": 0.044, "formation_energy_eV_per_atom": -1.677, "structure_is_from": "the Materials Project"}, {"formula": "Fe", "share_of_atoms": 0.006}], "energy_above_that_mixture_meV_per_atom": 252}, "structure": {"cell": {"a": 7.257, "b": 10.399, "c": 9.671, "beta": 99.86}, "sites": [["Fe", "2a", 0.237, -0.001, 0.4242], ["H", "2a", 0.0433, 0.2009, 0.1312], ["H", "2a", 0.0664, 0.4638, 0.4404], ["H", "2a", 0.124, 0.574, 0.6957], ["H", "2a", 0.0889, 0.9473, 0.1427], ["H", "2a", 0.1006, 0.1659, 0.869], ["H", "2a", 0.181, 0.7702, 0.5583], ["H", "2a", 0.229, 0.5926, 0.1673], ["H", "2a", 0.2295, 0.2656, 0.3921], ["H", "2a", 0.2378, 0.1639, 0.6481], ["H", "2a", 0.3009, 0.3609, 0.1649], ["H", "2a", 0.268, 0.6507, 0.9329], ["H", "2a", 0.2797, 0.7618, 0.3031], ["H", "2a", 0.2913, 0.3401, 0.7979], ["H", "2a", 0.3578, 1.0069, 0.9065], ["H", "2a", 0.3432, 0.1532, 0.1466], ["H", "2a", 0.3882, 0.4385, 0.5646], ["H", "2a", 0.4699, 0.5425, 0.8187], ["H", "2a", 0.4736, 0.961, 0.6754], ["C", "2a", -0.007, 0.9319, 0.4703], ["C", "2a", 0.0124, 0.303, 0.1304], ["C", "2a", 0.0364, 0.491, 0.6654], ["C", "2a", 0.0692, 0.064, 0.869], ["C", "2a", 0.077, 0.9247, 0.2499], ["C", "2a", 0.1161, 0.5231, 0.1504], ["C", "2a", 0.1233, 0.8292, 0.4695], ["C", "2a", 0.1568, 0.3926, 0.15], ["C", "2a", 0.173, 0.8435, 0.8902], ["C", "2a", 0.1757, 0.825, 0.3338], ["C", "2a", 0.2135, 0.9746, 0.8897], ["C", "2a", 0.3158, 0.1861, 0.4359], ["C", "2a", 0.3275, 0.7443, 0.9101], ["C", "2a", 0.3224, 0.1333, 0.5726], ["C", "2a", 0.4016, 0.3101, 0.879], ["C", "2a", 0.4371, 0.1116, 0.3649], ["C", "2a", 0.4479, 0.0264, 0.5875], ["C", "2a", 0.4757, 0.7779, 0.0272], ["C", "2a", 0.4807, 0.5134, 0.5403], ["C", "2a", 0.4719, 0.1304, 0.2194], ["O", "2a", 0.3965, 0.7344, 0.7806]], "relaxed_in": "r²SCAN+rVV10", "before_relaxation": {"source": "a measured one from the Crystallography Open Database", "space_group": "P2_1", "cell": {"a": 7.418, "b": 10.583, "c": 10.003, "beta": 98.47}, "sites": [["Fe", "2a", 0.2459, 0, 0.4211], ["H", "2a", 0.0368, 0.2233, 0.1236], ["H", "2a", 0.0526, 0.4574, 0.4619], ["H", "2a", 0.0963, 0.5529, 0.692], ["H", "2a", 0.1029, 0.9353, 0.1685], ["H", "2a", 0.11, 0.1443, 0.8586], ["H", "2a", 0.1723, 0.7842, 0.5426], ["H", "2a", 0.1923, 0.586, 0.164], ["H", "2a", 0.2489, 0.2533, 0.3895], ["H", "2a", 0.2585, 0.1667, 0.6244], ["H", "2a", 0.2644, 0.3715, 0.1521], ["H", "2a", 0.2663, 0.6619, 0.9241], ["H", "2a", 0.27, 0.7691, 0.317], ["H", "2a", 0.3372, 0.3192, 0.8149], ["H", "2a", 0.3368, 0.9969, 0.8904], ["H", "2a", 0.3684, 0.1472, 0.1594], ["H", "2a", 0.3942, 0.4598, 0.5629], ["H", "2a", 0.4679, 0.5518, 0.8114], ["H", "2a", 0.479, 0.9865, 0.6537], ["C", "2a", 0.0053, 0.9322, 0.4661], ["C", "2a", 0.0067, 0.3084, 0.1265], ["C", "2a", 0.0194, 0.4857, 0.663], ["C", "2a", 0.0797, 0.0593, 0.8625], ["C", "2a", 0.0926, 0.92, 0.2586], ["C", "2a", 0.1008, 0.5252, 0.1509], ["C", "2a", 0.1314, 0.8351, 0.4685], ["C", "2a", 0.1433, 0.3969, 0.1444], ["C", "2a", 0.1739, 0.8429, 0.8871], ["C", "2a", 0.1862, 0.8265, 0.3422], ["C", "2a", 0.2157, 0.9712, 0.8814], ["C", "2a", 0.3197, 0.1858, 0.4265], ["C", "2a", 0.3219, 0.7428, 0.9057], ["C", "2a", 0.3254, 0.1368, 0.5594], ["C", "2a", 0.4255, 0.2989, 0.8877], ["C", "2a", 0.4424, 0.1129, 0.36], ["C", "2a", 0.4495, 0.0351, 0.5761], ["C", "2a", 0.4632, 0.7732, 0.0204], ["C", "2a", 0.4791, 0.5204, 0.5463], ["C", "2a", 0.4804, 0.1288, 0.2193], ["O", "2a", 0.3922, 0.7323, 0.7821]]}}, "measured": ["Measured at 295 K: a = 7.418 Å, b = 10.583 Å, c = 10.003 Å and β = 98.47° (Busetto et al., RSC Advances, 2012; COD 7238673). The relaxed volume is 7.4% smaller. In the measured cell, the relaxed fractional coordinates put every atom but H within 0.22 Å of its measured place, and every H within 0.43 Å. A measured place of H is often rough, above all where it was found with X-rays, which hardly see H and put it too near the atom that it is bonded to. One C atom's nearest C in the measured crystal lies at 1.17 Å, and in the relaxed one those two lie 1.20 Å apart. Either the calculation or the measurement may be at fault, since published coordinates are often much less sure than the cell."], "notes_on_the_results": {"notes": ["DFT reaches this structure both by itself and after a learned potential has taken the relaxation's first steps. No distortion of lower symmetry was looked for, except any that an order of spins or orbitals brings, so the crystal may be unstable against one.", "Its volume ends 7% smaller than in the measured structure from which it began. The calculation leaves out thermal and zero-point expansion.", "The strongest bonds, judged by their lengths, form separate FeH₁₈C₂₀O groups, and the shortest contact between those is H–H at 2.19 Å. Between atoms other than H it is C–C at 3.45 Å.", "The formation energy is relative to ferromagnetic bcc Fe, H₂ molecules, graphite and O₂ molecules.", "No moments survive from a start with parallel spins.", "The band gap is direct, at the zone-boundary point k = (0.5, 0, −0.5). Here k is in the reciprocal axes of the conventional cell."]}, "run_times": {"relaxation_and_ground_state": ["The learned potential PET-OMat, first guess at the structure, which DFT may not use (80 atoms): 62 s on 4 vCPUs (AMD EPYC).", "r²SCAN+rVV10 single point, 2 runs (80 atoms, 12 k-points, spin-polarised): 25 to 38 s each on 16 vCPUs (Intel Xeon).", "r²SCAN+rVV10 relaxation, 4 runs (80 atoms): from 12 s (16 k-points, 2 steps) to 48 s (12 k-points, 16 steps) on 16 vCPUs (AMD EPYC), summing to 2.0 min.", "r²SCAN+rVV10 single point with band energies, 3 runs (80 atoms, 16 k-points): from 46 s (bands at 58 k-points) to 57 s (bands at 23 k-points) on 16 vCPUs, summing to 2.5 min.", "Together these used 92 vCPU-minutes."]}}